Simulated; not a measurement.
{"formula": "K3Cu2PuCl9", "space_group": "C2/m", "property": "relaxed structure and formation energy", "method": {"name": "r²SCAN+U+rVV10 (U = 3 eV on Cu)", "program": "dft", "known_error": "On oxides, oxysalts and halides of mono- and divalent Cu in our tests, each left out of the fit of its elements' energies, it missed measured formation enthalpies by 0.02 eV per atom on average."}, "notes": ["A learned potential took the relaxation's first steps, and DFT finished it. No distortion of lower symmetry was looked for, except any that an order of spins or orbitals brings, so the crystal may be unstable against one.", "The values with spin–orbit coupling rest on a further run, with no atom moved and the spins started along c. All the others leave it out. With Pa to Cm we haven't tested the coupling's effect on the formation energy against measurement, and it can differ much between functionals and between programs.", "The hull is built from a list of measured and predicted phases of these elements, in the same method. Most of those were relaxed by a learned potential and then loosely by DFT, which in a few left the potential's cell as it was.", "The energies of the metals with a U, and of O₂, F₂ and Cl₂, each have a shift that is fitted to measured formation enthalpies.", "The density takes Pu's mass number as 244.", "A label such as K1 counts that element's sites, in the structure's order.", "Our list of phases has no other structure of this formula, so none was compared.", "A partly filled 5f shell has several states in r²SCAN, and a calculation can end in one that is up to 0.1 eV per atom above the lowest, with another gap and another ranking of the magnetic orders. An order of the 5f electrons can distort a crystal far more here than it really does: in our tests it strained a cubic one by 3.5%.", "The moments on plutonium are the spins alone, without the orbital moment, which opposes the spin and is usually as large or larger. The real moments on plutonium, and their order, may be quite different, or they may vanish. With five 5f electrons plutonium's real moment is about 1 μB at most, and with six it is zero, so a larger spin here doesn't mean a larger real moment.", "Plutonium has no stable isotope, so this crystal is radioactive.", "r²SCAN+U+rVV10 can choose the wrong magnetic order, or give one to a crystal that really has none."], "caution": "Some of these results are doubtful; see the notes after them.", "values": {"formation_energy_eV_per_atom": -1.768, "energy_above_hull_meV_per_atom": 59, "band_gap_eV": 0.0, "states_at_fermi_level_per_eV_per_atom": 0.29, "unenhanced_sommerfeld_coefficient_mJ_per_K2_per_mol_of_atoms": 0.69, "density_g_per_cm3": 3.46, "volume_Å3_per_atom": 25.84, "magnetic_order": "ferromagnetic", "kind_of_order_is_decided_in_this_method": false, "net_moment_μB_per_formula_unit": 4.0, "formation_energy_with_spin_orbit_eV_per_atom": -1.769, "band_gap_with_spin_orbit_eV": 0.0, "states_at_fermi_level_with_spin_orbit_per_eV_per_atom": 0.37, "dimensions_of_bonding": 3, "is_polar": false, "nearest_neighbours_Å": {"Cu–Cl": 2.36, "Pu–Cl": 2.62, "K–Cl": 3.14}, "neighbours": {"K1": "12 Cl at 3.14 to 3.83 Å [KCl₁₂ cuboctahedron]", "K2": "11 Cl (7 at 3.19 to 3.46 and 4 at 3.91 to 3.94 Å) and 1 Cu at 3.74 Å [1 more Cl at 4.37 Å]", "Cu": "6 Cl (5 at 2.36 to 2.49 and 1 at 2.89 Å) [CuCl₆ octahedron, uneven bonds, angles 82 to 99°]", "Pu": "6 Cl (2 at 2.62 and 4 at 2.65 Å) [PuCl₆ octahedron, angles 86 to 94°]", "Cl1 and Cl2": "2 Cu at 2.36 to 2.45 Å (180° apart) and 4 K at 3.19 to 3.58 Å", "Cl3": "1 Pu at 2.62 Å, 1 Cu at 2.89 Å and 3 K (1 at 3.14 and 2 at 3.46 Å)", "Cl4": "1 Cu at 2.49 Å, 1 Pu at 2.65 Å and 4 K (1 at 3.35 and 3 at 3.83 to 3.94 Å)"}, "lowest_mixture_of_other_formulas": [{"formula": "K2PuCl5", "space_group": "Pnma", "share_of_atoms": 0.533, "formation_energy_eV_per_atom": -2.389, "structure_is_from": "the Materials Project"}, {"formula": "KCuCl3", "space_group": "P2_1/c", "share_of_atoms": 0.333, "formation_energy_eV_per_atom": -1.373, "structure_is_from": "the Materials Project"}, {"formula": "CuCl", "space_group": "F-43m", "share_of_atoms": 0.133, "formation_energy_eV_per_atom": -0.718, "structure_is_from": "the Materials Project"}], "energy_above_that_mixture_meV_per_atom": 59}, "structure": {"cell": {"a": 12.559, "b": 6.881, "c": 8.982, "beta": 93.04}, "sites": [["K", "2a", 0, 0, 0], ["K", "4i", 0.3301, 0, 0.7227], ["Cu", "4i", 0.3376, 0, 0.1391], ["Pu", "2c", 0, 0, 0.5], ["Cl", "2b", 0, 0.5, 0], ["Cl", "4e", 0.25, 0.25, 0], ["Cl", "4i", 0.1431, 0, 0.2979], ["Cl", "8j", 0.107, 0.2627, 0.6625]], "relaxed_in": "r²SCAN+U+rVV10 (U = 3 eV on Cu)", "before_relaxation": {"source": "a calculated one from the Alexandria database", "space_group": "P-3m1", "cell": {"a": 7.184, "c": 8.995}, "sites": [["K", "1a", 0, 0, 0], ["K", "2d", "1/3", "2/3", 0.2796], ["Cu", "2d", "1/3", "2/3", 0.8591], ["Pu", "1b", 0, 0, 0.5], ["Cl", "3e", 0.5, 0, 0], ["Cl", "6i", 0.1711, 0.8289, 0.6751]]}}, "notes_on_the_results": {"notes": ["The states at the Fermi level are averaged over about 0.1 eV. Its bands overlap so little that this average may be what gives it most of them, so they and the Sommerfeld coefficient are only rough.", "The crystal's relaxation began in space group P-3m1 with 15 atoms in the primitive cell, and didn't keep that symmetry.", "Through its 6 Cl, Cu shares corners with 3 Cu (Cu–Cl–Cu 180°) and 3 Pu. Through its 6 Cl, Pu shares corners with 6 Cu. That count leaves out K.", "The formation energy is relative to bcc K, Cu's fitted energy, distorted δ-Pu (not its usual form, antiferromagnetic in r²SCAN+rVV10, unlike the real metal) and Cl₂'s fitted energy.", "The magnetic order is undecided, since the lowest states are too close to rank with confidence.", "Occupations of the d shells' natural orbitals, out of 1 for each spin, with U = 3 eV on Cu: Cu, majority 1.00 × 3, 0.99 × 2 and minority 1.00 × 3, 0.98, 0.82.", "Any gap is under 0.05 eV, as the valence and conduction bands touch or nearly do. They are at most 0.01 eV apart. r²SCAN puts the filled 5f levels of plutonium too high and the empty ones too low, which can close a gap, and then makes its magnetic order unreliable.", "With spin–orbit coupling any gap is at most 0.02 eV.", "The crystal comes out as a metal with its U, which suits insulators: a U favours moments, and an order of charges or orbitals that would open a gap can be missed."]}, "run_times": {"relaxation_and_ground_state": ["The learned potential PET-OMat, first guess at the structure, which DFT may not use (15 atoms): 8 s on 4 vCPUs (AMD EPYC).", "r²SCAN+U+rVV10 single point, 5 runs (15 atoms, spin-polarised): from 61 s (36 k-points, light settings) to 2.9 min (4×4×4 k-mesh, light settings) on 4 vCPUs (Intel Xeon), summing to 9.6 min.", "r²SCAN+U+rVV10 single point, 12 runs (spin-polarised): from 30 s (15 atoms, 36 k-points, light settings) to 6.7 min (30 atoms, 144 k-points) on 16 vCPUs, summing to 29 min.", "r²SCAN+U+rVV10 relaxation, 3 runs (spin-polarised): from 62 s (15 atoms, 288 k-points, 2 steps) to 26 min (30 atoms, 60 k-points, 16 steps) on 16 vCPUs, summing to 33 min.", "r²SCAN+U+rVV10 single point with band energies, 4 runs (15 atoms, 240 k-points, spin-polarised): from 2.3 min (bands at 69 k-points) to 4.8 min (bands at 166 k-points) on 16 vCPUs (Intel Xeon), summing to 13 min.", "r²SCAN+U+rVV10 single point with density of states (15 atoms, 64 k-points, 512-point k-mesh for the density of states, spin-polarised): 1.7 min on 16 vCPUs (Intel Xeon).", "r²SCAN+U+rVV10+SOC single point with density of states (15 atoms, 64 k-points, 512-point k-mesh for the density of states): 17 min on 16 vCPUs (Intel Xeon).", "r²SCAN+U+rVV10+SOC single point with band energies (15 atoms, 64 k-points, bands at 18 k-points): 5.3 min on 16 vCPUs (Intel Xeon).", "Together these used 27 vCPU-hours."]}}